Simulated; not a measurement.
{"formula": "MgZnSe2", "space_group": "I-42d", "property": "spin–orbit splittings at the band edges", "method": {"name": "r²SCAN with spin–orbit coupling", "program": "dft", "known_error": "In our tests on 11 semiconductors with no atom heavier than tellurium, r²SCAN's split-off energies were typically 5% under the measured ones (in Carrier and Wei, arXiv:cond-mat/0403409), while its gaps are usually too narrow, and its spin splittings have had only one test against measurement (Sakano et al., arXiv:1205.3005)."}, "notes": ["The bands, and so the gap, were made self-consistent with spin–orbit coupling, with no atom moved.", "The remaining notes are on the crystal's structure and ground state.", "The gap in r²SCAN+rVV10 is typically 20 to 30% too narrow, by our tests."], "values": {"r²SCAN_gap_without_the_coupling_eV": 2.64, "r²SCAN_gap_with_the_coupling_eV": 2.52, "valence_top_at": "Γ", "conduction_bottom_at": "Γ", "valence_split_off_energy_eV": 0.37, "valence_spin_splitting_meV": 0, "valence_spin_splitting_coefficient_α_eV_Å": "under 0.05", "conduction_spin_splitting_meV": 0, "conduction_spin_splitting_coefficient_α_eV_Å": "under 0.05"}, "structure": {"cell": {"a": 5.8, "c": 11.514}, "sites": [["Mg", "4a", 0, 0, 0], ["Zn", "4b", 0, 0, 0.5], ["Se", "8d", 0.2657, 0.25, 0.125]], "relaxed_in": "r²SCAN+rVV10", "starting_structure": "a calculated one from the Alexandria database"}, "ground_state": {"method": "r²SCAN+rVV10", "program": "dft", "energy_above_hull_meV_per_atom": 25, "magnetic_order": "none"}, "notes_on_the_results": {"notes": ["Without the coupling, the valence edge at Γ has three levels within 10 meV. With it, the second pair of levels there lies 7.0 meV lower than the first, and the third 374 meV lower. That fits one threefold level which the crystal field has split, with a split-off energy of 371 meV, though the levels' orbitals weren't examined.", "Without the coupling, the conduction edge isn't a threefold level that lies clear of the other bands, so it gets no split-off energy.", "Spins at the valence edge: the band's two branches lie within 1 meV of each other. Near Γ they have no splitting that is linear in k, or one with a coefficient under 0.05 eV Å.", "Spins at the conduction edge: the band's two branches lie within 1 meV of each other. Near Γ they have no splitting that is linear in k, or one with a coefficient under 0.05 eV Å."]}, "run_times": {"this_property": ["r²SCAN single point, 2 runs (8 atoms): 7 s (75 k-points) and 12 s (200 k-points) on 4 vCPUs (AMD EPYC).", "r²SCAN single point with band energies, 2 runs (8 atoms, 75 k-points): 9 s (bands at 3 k-points) and 16 s (bands at 49 k-points) on 4 vCPUs (AMD EPYC).", "r²SCAN+SOC single point with band energies (8 atoms, 75 k-points, with a search for the band edges over many further k-points): 23 s on 16 vCPUs (AMD EPYC).", "Together these used 9.1 vCPU-minutes."]}}